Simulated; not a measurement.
{"formula": "Al4SbAs3", "space_group": "P-43m", "property": "point defect", "of": {"defect": "interstitial As"}, "method": {"name": "r²SCAN+rVV10 supercell at one k-point, searched from several starting structures in PBEsol, corrected for its size, and set against HSE06's band edges", "program": "VASP 6.6.1, with our DFT code for the band edges and the permittivity, and pydefect 0.10.1 for the correction", "known_error": "This sort of defect wasn't checked systematically, but donors' levels deeper than 0.1 eV were 0.4 eV from measured ones on average, and anion vacancies' 0.6 eV; formation energies were 0.5 eV off for Schottky and Frenkel pairs, nearly all in halides, and a like calculation of neutral oxygen vacancies was 0.8 eV off."}, "notes": ["Charges from +3 to −3 were calculated, in a supercell of 48 atoms whose images lie 10.0 Å apart. There, at one mean-value k-point, away from Γ, VASP relaxed 50 defect structures with PBEsol, and then, with r²SCAN+rVV10, the best at each charge that the defect held. A relaxation stops, often at its first step in the second functional, once it is predicted to gain under 4 meV more in the first or 8 meV in the second, and that gain is counted. One that runs out of steps may have up to 50 meV left. The size correction (after Kumagai and Oba) uses a static permittivity of 10.7.", "The remaining notes are on the crystal's structure and ground state.", "Without spin–orbit coupling, a narrow gap in r²SCAN+rVV10 of a compound of Sb, Te, Hg or Tl can be too wide as well as too narrow.", "With spin–orbit coupling a gap in r²SCAN+rVV10 is usually too narrow, so it needn't be nearer the real one than the gap without."], "caution": "Some of these results are doubtful; see the notes after them.", "structure": {"cell": {"a": 5.79}, "sites": [["Al", "4e", 0.2591, 0.2591, 0.2591], ["Sb", "1a", 0, 0, 0], ["As", "3c", 0, 0.5, 0.5]], "relaxed_in": "r²SCAN+rVV10", "starting_structure": "an ordered model of a disordered alloy, made by putting other elements into a structure from the Materials Project or the Crystallography Open Database and relaxing it with the learned potential PET-OMat"}, "values": {"host_band_gap_eV": 1.36, "stable_charges": [3, 1, -1], "further_charges_may_be_stable": true, "transition_levels": [{"charges": "+3/+1", "above_valence_band_eV": 0.12, "below_conduction_band_eV": 1.24}, {"charges": "+1/-1", "above_valence_band_eV": 0.99, "below_conduction_band_eV": 0.37}], "formation_energy_with_fermi_level_at_valence_band_top_eV": {"+3": 2.58, "+2": 3.09, "+1": 2.82, "0": 3.85, "-1": 4.8}, "formation_energy_with_fermi_level_in_mid_gap_eV": 3.5, "growth_for_these_energies": {"favours_the_defect": "most", "chemical_potentials_from_elements_at_0_K_eV": {"As": -0.74}, "in_equilibrium_with": ["the phases into which the crystal would decompose, in its place", "elemental Sb", "solid AlAs from the Materials Project"]}, "opposite_growth": {"chemical_potentials_from_elements_at_0_K_eV": {"As": -1.22}, "in_equilibrium_with": ["the phases into which the crystal would decompose, in its place", "elemental Al", "solid AlSb from the Materials Project"], "adds_to_formation_energy_eV": 0.48}}, "ground_state": {"method": "r²SCAN+rVV10", "program": "our DFT code", "energy_above_hull_meV_per_atom": 30, "magnetic_order": "none"}, "notes_on_the_results": {"notes": ["Aligned by the mean electrostatic potential, HSE06's valence-band top lies 0.23 eV below r²SCAN+rVV10's, and its conduction-band bottom 0.08 eV above r²SCAN+rVV10's, whose gap is 1.05 eV with the supercell's settings. These values leave out spin–orbit coupling, which narrows the ground state's gap by 0.14 eV. Unless it is said below, a deep level stays put while those edges move, so its depth changes by that edge's shift.", "The level (+3/+1) takes more than one electron at once (negative U), and there the charge +2 lies 0.38 eV higher. The level (+1/−1) takes more than one electron at once, but there the charge 0 lies 0.04 eV higher, so near that a negative U isn't shown.", "At a charge of −1, it has 3 Al at 2.33 to 2.76 Å and 1 As at 2.45 Å, and one As atom has moved 1.2 Å away from it. At a charge of +1, it has 2 Al at 2.34 to 2.82 Å, 1 As at 2.40 Å and 1 Sb at 2.71 Å, and one Al atom has moved 0.9 Å away from it. At a charge of +3, it has 4 Al at 2.46 to 2.55 Å, and one Sb atom has moved 3.0 Å away from it.", "These energies put the crystal 30 meV per atom above its competing phases of other formulas, so it is taken as level with them, which narrows the chemical potentials' range or fixes them. From its element at 0 K, whatever else that would form, it costs 0.74 eV less.", "At a charge of +3 the defect can capture an electron from the conduction-band bottom, which frees 0.85 eV. Its luminescence isn't settled, since the runs of the two charges have the added atom or a neighbour in quite different places, which may be other forms, or only other sites of the same kind, so these numbers are only for information. The atoms then move, and give 0.53 eV to phonons, so the emission peaks at 0.33 eV. Of that relaxation, 0.28 eV is the correction for the cell's size, mostly for the ions' polarisation beyond it. The motion and its forces are only those within the cell. By the forces that set off that motion, the phonons' mean energy is 26 meV, and so the Huang–Rhys factor is 20. That makes the band 0.28 eV wide at half its height in the cold, and 0.40 eV at 300 K. The two states' parabolas cross 0.05 eV up, which is the classical barrier to capture without light. Any error in HSE06's gap passes into these energies. This capture is at the level (+3/+2), 0.51 eV above the valence-band top and 0.85 eV below the conduction-band bottom. That isn't among the levels above, since the state at a charge of +2 misses being stable by 0.38 eV where it comes nearest. In that state, with one unpaired electron and 47% of the atoms' spin on one As, it has 4 Al at 2.66 to 2.71 Å, 4 As at 2.75 to 3.08 Å and 2 Sb at 2.93 Å. The atoms' path between the two charges isn't known, so the phonons' energy, the Huang–Rhys factor and the barrier can't be trusted. By these energies so much of what the capture frees goes to phonons that it would hardly give light, so its peak and width are only for information. In our tests in GaN, this method's emission peaks were 0.15 to 0.9 eV too low.", "That near the valence-band top, and at so high a charge, (+3/+1) may not lie in the gap at all, given the error of the correction for the cell's size. At charges of +3, +1, −1 and −3, 17 of the structures began with this As exchanged with a nearby Sb, or sharing its site. Low-lying results were relaxed at neighbouring charges too. The promising ones were relaxed with r²SCAN+rVV10 too, and were to count only where they lay over 0.05 eV below the best other structure. In VASP's runs with r²SCAN+rVV10, those led to a lower structure than the rest of the search did, by 0.46 eV at +3 and 0.09 eV at +1. At +3 this As has taken the place of one Sb, and lies 0.07 Å from that site. So the defect is there really As on Sb's site, with an interstitial Sb 3.03 Å away. At +3 that Sb has 4 Al at 2.80 Å, 5 As at 2.89 to 3.03 Å and 1 Sb at 2.93 Å. At +1 this As still lies between the sites, and has taken no other element's. No barrier between the forms was calculated, so a higher one may persist, with other levels. Not every stable charge has that form, and a level between two forms holds only in equilibrium, since the atoms have to change places. At +2 a structure with this As on Sb's site and one with it as an ordinary interstitial are about equally low, so which of them the defect takes is uncertain. At +1 two structures with this As as an ordinary interstitial are about equally low, so which of them the defect takes is uncertain. At 0 a structure with this As on Sb's site and one with it as an ordinary interstitial are about equally low, so which of them the defect takes is uncertain. Once this As has the site of one Sb, and that atom lies about 4.5 Å away or more, the two are taken as separate defects, and aren't counted here. Those may together cost less.", "Where this defect's charge is +3, an atom has left its site, or a carrier lies some way off, so the defect has no clear centre. The size correction's point charge is then put at whichever of several places, among the defect's parts, makes the correction largest. One point charge describes so extended a defect only roughly, so that energy and its levels are less sure.", "With the Fermi level at the valence-band top, the formation energy is 7.41 eV at a charge of −2 and 9.39 eV at −3. By these runs those charges are never stable, and in a larger cell the defect may not keep them.", "The size correction reaches 1.9 eV, so the energy at a charge of +3 is less sure. The level (+3/+1) lies inside r²SCAN's own valence band, and would leave the gap if it moved with that edge to HSE06's. Each charge's spin was chosen in PBEsol, at a k-point that splits degenerate levels, so a higher one may be the true one. Only its likeliest places were calculated, so a lower one may have been missed. Only the nearest neighbours are listed, so longer bonds may be left out."]}, "run_times": {"this_property": ["Our DFT code, r²SCAN single point, 2 runs (8 atoms): 7 s (54 k-points) and 8 s (256 k-points) on 4 vCPUs (AMD EPYC).", "Our DFT code, r²SCAN single point with band energies, 3 runs (8 atoms): from 5 s (54 k-points, bands at 2 k-points) to 8 s (54 k-points, bands at 19 k-points) on 4 vCPUs (AMD EPYC), summing to 19 s.", "Our DFT code, HSE06 single point with band energies (8 atoms, 5×5×5 k-mesh, bands at 1 k-point): 29 s on 16 vCPUs (AMD EPYC).", "Our DFT code, r²SCAN DFPT Γ-point phonons, permittivity and Born charges with their ground state (8 atoms, 108 k-points, 500-point k-mesh for the density and further k-points of its own for the field's response): 20 s on 16 vCPUs (AMD EPYC).", "pydefect, finite-size charge corrections, 63 runs: 2 to 5 s each on 4 vCPUs, summing to 3.0 min.", "Its runs, timed or not, include those on the perfect crystal, and any on an element, but not those behind its hull of competing phases."]}}